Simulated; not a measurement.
{"formula": "Sm(OH)2F", "space_group": "P2_1/m", "property": "effective masses", "method": {"name": "r²SCAN without spin–orbit coupling or phonons, as the bare bands' conductivity masses, averaged over each edge's carriers at 300 K", "program": "Our DFT code and BoltzTraP2 26.3.1", "known_error": "We have no test with 4f electrons in the core, and in our tests against HSE06 with spin–orbit coupling, r²SCAN's mean masses were 8% off for the electrons of 12 semiconductors and 13% off for the holes of nine, which were mostly too light."}, "notes": ["A carrier's mass is the harmonic mean over directions.", "The distance to the next band is the least at one k-point, among the states within 0.1 eV of the edge.", "Real 4f levels, which are left out, can lie within the gap, and then take the place of a band edge.", "The remaining notes are on the crystal's structure and ground state.", "Sm is calculated as trivalent, with its 4f electrons held in the core, so their moment and levels are left out. Its PAW file is pslibrary's, regenerated with an added f projector that was set by agreement with VASP.", "Sm's empty 4f level may really lie below the conduction band, and narrow the gap.", "The gap in r²SCAN is usually too narrow, unless a real 4f level lies inside it."], "structure": {"cell": {"a": 6.177, "b": 3.668, "c": 6.302, "beta": 120.69}, "sites": [["Sm", "2e", 0.1604, 0.25, 0.3273], ["O", "2e", 0.1097, 0.25, 0.9199], ["O", "2e", 0.805, 0.25, 0.3924], ["H", "2e", 0.2488, 0.25, 0.892], ["H", "2e", 0.635, 0.25, 0.2551], ["F", "2e", 0.58, 0.25, 0.6786]], "relaxed_in": "r²SCAN", "starting_structure": "a calculated one from the Open Quantum Materials Database"}, "values": {"electron_mass_mₑ": 0.66, "electron_masses_by_direction_mₑ": {"at 18° from the normal to the ab plane": 0.61, "along b": 0.62, "at 18° from a": 0.76}, "electron_density_of_states_mass_mₑ": 0.64, "effective_density_of_conduction_states_at_300_K_per_cm3": 1.3e+19, "conduction_bottom_at": "Γ", "distance_to_the_next_conduction_band_eV": 1.32, "hole_mass_mₑ": 2.5, "hole_masses_by_direction_mₑ": {"along b": 1.4, "at 15° from c": 3.2, "at 15° from the normal to the bc plane": 7.3}, "hole_density_of_states_mass_mₑ": 3.0, "effective_density_of_valence_states_at_300_K_per_cm3": 1.3e+20, "valence_top_at": "Γ", "distance_to_the_next_valence_band_eV": 0.13}, "ground_state": {"method": "r²SCAN", "program": "our DFT code", "energy_above_hull_meV_per_atom": 0, "magnetic_order_without_4f_moments": "none"}, "run_times": {"this_property": ["Our DFT code, r²SCAN single point with band energies (12 atoms, 80 k-points, bands at 125 k-points): 14 s on 4 vCPUs (Intel Xeon).", "Our DFT code, r²SCAN single point with band energies, 4 runs (12 atoms, 80 k-points): from 4 s (bands at 262 k-points) to 7 s (bands at 320 k-points) on 16 vCPUs (Intel Xeon), summing to 22 s.", "BoltzTraP2, band interpolation and Boltzmann transport (12 atoms, 3 bands, 648 irreducible k-points): 9 s on 4 vCPUs (AMD EPYC).", "Together these used 7.4 vCPU-minutes."]}}